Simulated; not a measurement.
{"material": "amorphous SiO₂", "defect": "Mg in place of Si", "method": "These results are calculated by density functional theory, in the hybrid HSE06 unless a key names another functional. The film is modelled by 6 periodic cells, with no surface, which were chosen from 12 for a low energy, a wide gap and few dangling bonds. First the learned potential PET-MAD-S 1.6 quenched them from the melt at about 80 K/ps, with springs to keep hot anions from pairing. r²SCAN then aged each by keeping whichever of over 100 local disturbances lowered it, and r²SCAN+rVV10 relaxed it to zero stress. Plain r²SCAN then relaxed its atoms once more. Each site is a random Si atom of a cell. The film only relaxes about the defect, and isn't melted or annealed with it, so an impurity that was there during growth may be bonded otherwise. Our plane-wave PAW DFT code relaxed each charge at fixed volume and spin, first in r²SCAN (500 eV) from distorted starts and from the neighbouring charges' structures, and then in HSE06 (450 eV) from the best of those, at the k-point (¼, ¼, ¼), with Γ too for the band edges. Spin–orbit coupling and zero-point motion are left out. Charged cells have Kumagai and Oba's correction, and vertical levels that of Gake et al., both in our own code, with the film's dielectric constants from perturbation theory in r²SCAN, at Γ in one to three of its cells.", "known_error": "In our tests, mostly on vacancies, H and main-group guests in oxides and nitrides, a site's thermodynamic level in HSE06 moved by 0.05 eV in VASP at the same structures (root mean square), by 0.2 in a cell four times as large, and by 0.2 with 60% more starts, which moved a mean of six sites by 0.1. Most hardly moved, and a few by 1 eV or more. Those starts moved HSE06's vertical levels by 0.4 eV, and formation energies in both HSE06 and r²SCAN by 0.2, apart from two sites in Si₃N₄. Where we compared them, HSE06's gaps of such cells lay from about 1.5 eV under measured ones (SiO₂ and AlN) to about 1 over (Nb₂O₅), so whether a level near an edge is in a real film's gap isn't settled.", "check_against_measurements": "In HSE06, eleven vertical levels in amorphous oxides were 0.9 eV from measured absorption, photoemission and detrapping energies (root mean square), which misses our bar of 0.6, though an absorption also has the attraction that these leave out. The error in a change was 1.2 eV, against 2.1 for predicting none. HSE06's thermodynamic levels in two silicate glasses failed against redox potentials in melts: under 80% of pairs were in order, and changes were worse than predicting none. A melt compensates each charge and these cells don't, and the errors follow the defect's charge, by about 1 eV for each unit.", "warnings": ["Some of these results are doubtful; see the notes after them."], "definitions": "A level is the Fermi level at which two relaxed charges are equal in energy, whatever barrier lies between them. A vertical level keeps the atoms of its first charge, and has no attraction between electron and hole. Each method's edges are its own highest filled and lowest empty levels of the same cell with nothing added. They can be tail states, and they and the film's own traps can lie on the miscoordinated atoms that a fast quench leaves. U is the level at which a charge gains an electron less that at which it loses one. It is given only at sites where every carrier is on or beside the defect, and the spin on the Mg changes in both steps with no bond between anions made or broken, so its mean needn't be the difference of the mean levels. A carrier counts as spread if under about half of it lies in a sphere of 15 atoms' volume. So small a cell can't hold a shallow, hydrogen-like state. A state with no unpaired electron is spin-restricted. Each method has its own state of each charge, which is the lowest that it found, except that one with a spread carrier has to be 0.7 eV lower to count, and one with a carrier trapped elsewhere 0.5 eV. Charges that weren't tried can be lower, as the film itself can trap further carriers. A bond is any contact within 0.45 Å of the covalent radii's sum that no third atom bridges at over 80°. Formation energies have the Fermi level at the method's own valence edge, and exchange atoms with hcp Mg and Si. They leave out what the glass itself gained, where undoing the defect shows a gain. If the Mg held all the change, its formal valence would be the charge plus 4. An atom's spin or share is that in its Voronoi cell.", "charges_tried": ["0", "−1", "−2"], "site": "4 of 6", "place_angstrom": [6.7, 8.92, 3.54], "bonds_of_the_Si_that_was_there_in_r2scan": "O at 1.59, O at 1.62, O at 1.62, O at 1.64 Å", "the_host_cells_atoms_by_number_of_bonds_in_r2scan": {"O": {"2": 72}, "Si": {"4": 36}}, "structure_before_relaxing_made_from_the_r2scan_host": {"lattice_angstrom": [[11.41, 0.223, 0.147], [0.223, 12.046, -0.093], [0.147, -0.094, 12.041]], "positions_angstrom": {"O1": [6.45, 6.72, 9.76], "O2": [2.23, 5.91, 9.3], "O3": [4.02, 2.93, 5.45], "O4": [10.4, 8.56, 7.47], "O5": [5.74, 7.65, 3.22], "O6": [7.11, 5.96, 4.76], "O7": [0.32, 7.21, 5.34], "O8": [8.82, 6.35, 10.98], "O9": [1.37, 2.46, 5.57], "O10": [2.19, 7.84, 0.59], "O11": [10.82, 7.59, 9.81], "O12": [8.54, 3.82, 3.38], "O13": [9.56, 9.75, 0.67], "O14": [0.62, 6.13, 2.06], "O15": [2.11, 3.49, 10.1], "O16": [2.99, 0.72, 0.73], "O17": [9.32, 1.79, 11.4], "O18": [7.53, 3.39, 10.34], "O19": [2.1, 5.39, -0.1], "O20": [8.38, 8.29, 9.2], "O21": [4.98, 0.57, 4.84], "O22": [0.73, 9.84, 1.33], "O23": [10.17, 10.09, 9.67], "O24": [11.16, 5.97, 7.54], "O25": [3.62, 11.52, 2.97], "O26": [10.0, 3.88, 6.52], "O27": [7.49, 8.54, 4.92], "O28": [10.43, 8.42, 2.69], "O29": [8.2, 3.86, 0.78], "O30": [3.13, 5.92, 2.19], "O31": [2.86, -0.24, 10.22], "O32": [2.95, 11.1, 7.57], "O33": [11.42, 5.29, 10.76], "O34": [10.65, 7.32, 0.34], "O35": [8.27, 2.16, 5.46], "O36": [7.47, 8.48, 11.68], "O37": [3.11, 10.21, 0.08], "O38": [9.35, 5.94, 2.15], "O39": [6.85, 1.59, 12.06], "O40": [8.44, 2.44, 8.03], "O41": [0.8, 11.22, 8.96], "O42": [5.89, 10.27, 3.75], "O43": [2.76, 7.3, 4.4], "O44": [5.35, 11.64, 11.32], "O45": [9.19, 6.81, 5.99], "O46": [11.1, 11.71, 11.49], "O47": [2.26, 4.69, 4.49], "O48": [6.73, 4.58, 8.16], "O49": [2.59, 4.38, 7.09], "O50": [1.54, 11.88, 5.49], "O51": [7.61, 9.15, 2.22], "O52": [5.39, 0.44, 1.81], "O53": [3.8, 2.08, 2.99], "O54": [6.28, 2.6, 3.87], "O55": [11.81, 1.99, 10.95], "O56": [10.29, 11.2, 2.79], "O57": [11.46, 3.49, 8.66], "O58": [3.84, 10.42, 5.31], "O59": [6.74, 5.4, 2.25], "O60": [1.11, 9.35, 10.81], "O61": [11.14, 1.33, 4.03], "O62": [2.44, 7.03, 6.97], "O63": [10.72, 1.42, 1.46], "O64": [1.68, 9.3, 5.96], "O65": [4.7, 5.42, 4.09], "O66": [1.8, 1.4, 8.53], "O67": [9.22, 4.8, 8.84], "O68": [4.54, 5.96, 8.07], "O69": [8.6, 1.27, 3.06], "O70": [7.46, 11.13, 0.4], "O71": [6.77, 7.05, 7.12], "O72": [10.57, 1.37, 6.57], "Si73": [7.89, 2.45, 3.93], "Si74": [8.23, 4.77, 2.11], "Si75": [3.82, 0.72, 2.11], "Si76": [6.12, 0.23, 0.39], "Si77": [1.97, 6.35, 1.17], "Si78": [8.0, 2.65, 11.69], "Si79": [2.95, 5.78, 7.85], "Si80": [3.76, 11.54, 11.54], "Si81": [0.41, 1.15, 5.37], "Si82": [2.25, 11.88, 8.77], "Si83": [7.95, 3.77, 8.85], "Si84": [1.83, 7.72, 5.65], "Si85": [2.46, 10.69, 6.08], "Si86": [10.61, 7.2, 6.61], "Si87": [1.05, 2.46, 9.49], "Si88": [10.56, 6.99, 1.92], "Si89": [4.66, 11.19, 4.19], "Si90": [10.52, 4.55, 7.9], "Si91": [2.54, 3.59, 5.66], "Si92": [7.95, 9.63, 0.71], "Si93": [9.93, 8.66, 9.0], "Si94": [10.43, 6.55, 10.97], "Si95": [10.15, 0.79, 2.86], "Si96": [11.5, 10.68, 10.33], "Si97": [10.6, 9.87, 1.92], "Si98": [6.05, 6.09, 3.54], "Si99": [10.74, 1.23, 11.89], "Si100": [1.75, 9.32, 0.18], "Si101": [3.17, 5.84, 3.8], "Si102": [7.73, 7.46, 10.43], "Si103": [1.66, 4.98, 10.49], "Si104": [4.8, 2.09, 4.31], "Si105": [9.32, 2.41, 6.65], "Si106": [7.63, 7.13, 5.74], "Si107": [6.13, 6.09, 8.27], "Mg108": [6.7, 8.92, 3.54]}}, "gap_in_hse06_ev": 7.47, "gap_in_r2scan_ev": 6.37, "levels": [{"charges": "0/−1", "above_valence_edge_in_hse06_ev": 2.99, "below_conduction_edge_in_hse06_ev": 4.48, "above_valence_edge_in_r2scan_ev": 1.83, "notes_on_hse06": ["Here the spin changes on the atoms beside the Mg, and hardly on the Mg itself."]}, {"charges": "−1/−2", "above_valence_edge_in_hse06_ev": 3.82, "below_conduction_edge_in_hse06_ev": 3.66, "above_valence_edge_in_r2scan_ev": 3.05, "notes_on_hse06": ["Here the spin changes on the atoms beside the Mg, and hardly on the Mg itself."]}], "vertical_levels": [{"from_charge": "0", "to_charge": "−1", "above_valence_edge_in_hse06_ev": 7.72, "below_conduction_edge_in_hse06_ev": -0.24, "notes_on_hse06": ["Here it lies within the conduction band."]}, {"from_charge": "−1", "to_charge": "0", "above_valence_edge_in_hse06_ev": 0.94, "below_conduction_edge_in_hse06_ev": 6.53}, {"from_charge": "−1", "to_charge": "−2", "above_valence_edge_in_hse06_ev": 5.88, "below_conduction_edge_in_hse06_ev": 1.6}, {"from_charge": "−2", "to_charge": "−1", "above_valence_edge_in_hse06_ev": 2.54, "below_conduction_edge_in_hse06_ev": 4.94}], "states_in_hse06": [{"charge": "0", "unpaired_electrons": 0, "carriers": "on or beside the defect", "lowest_of_the_charges_tried_at_fermi_levels": "below 2.99 eV", "formation_energy_in_r2scan_ev": 6.28, "bonds_of_the_added_Mg": "O at 1.80, O at 1.83, O at 2.08, O at 2.32 Å", "new_bonds_between_anions": ["O5–O51 at 1.46 Å"], "other_minima": [{"uncorrected_energy_over_this_in_hse06_ev": 1.16, "unpaired_electrons": 2}], "unpaired_electrons_tried_in_either_method": [0, 2], "starts": {"HSE06": 3, "r²SCAN": 16}, "largest_force_ev_per_angstrom": 0.024, "relaxed_positions_of_atoms_that_moved_over_0.15_angstrom": {"O1": [6.47, 6.44, 9.75], "O3": [4.07, 3.19, 5.43], "O4": [10.29, 8.42, 7.49], "O5": [6.11, 8.02, 2.7], "O6": [7.31, 6.44, 4.51], "O7": [0.37, 7.11, 5.52], "O9": [1.41, 2.56, 5.38], "O10": [2.08, 7.91, 0.49], "O13": [9.21, 9.62, 0.88], "O17": [9.61, 2.1, 11.4], "O18": [7.45, 3.07, 10.38], "O21": [4.65, 0.73, 5.03], "O22": [0.48, 9.79, 1.2], "O23": [10.12, 10.12, 9.5], "O24": [11.13, 5.86, 7.75], "O25": [3.7, 11.67, 2.88], "O27": [7.73, 8.69, 5.76], "O29": [7.99, 3.66, 0.85], "O30": [3.17, 6.14, 2.13], "O36": [7.26, 8.2, 11.71], "O37": [2.91, 10.34, 0.14], "O38": [9.43, 5.75, 2.06], "O39": [7.34, 1.05, 11.99], "O40": [8.5, 2.22, 8.04], "O42": [6.08, 10.79, 3.74], "O43": [2.66, 7.49, 4.35], "O45": [9.26, 6.51, 6.08], "O46": [10.91, 11.71, 11.33], "O47": [2.44, 4.87, 4.4], "O48": [6.64, 4.22, 8.24], "O49": [2.44, 4.46, 7.01], "O51": [7.43, 8.51, 2.33], "O52": [5.39, 0.83, 1.69], "O53": [3.77, 2.23, 3.02], "O55": [12.07, 1.83, 11.04], "O56": [10.18, 11.1, 2.86], "O57": [11.41, 3.36, 8.83], "O58": [3.83, 10.39, 5.15], "O59": [6.8, 5.5, 2.16], "O62": [2.61, 7.1, 6.95], "O63": [10.76, 1.22, 1.45], "O65": [4.84, 6.06, 3.98], "O67": [9.12, 4.58, 8.93], "O68": [4.52, 5.73, 8.09], "O70": [6.93, 10.71, 0.79], "O71": [6.81, 6.59, 7.11], "Si75": [3.81, 0.91, 2.07], "Si76": [6.09, 0.09, 0.46], "Si78": [8.09, 2.45, 11.72], "Si83": [7.91, 3.49, 8.9], "Si86": [10.61, 7.03, 6.73], "Si89": [4.69, 11.34, 4.16], "Si90": [10.48, 4.43, 8.05], "Si91": [2.55, 3.73, 5.56], "Si92": [7.63, 9.3, 0.81], "Si96": [11.44, 10.72, 10.18], "Si97": [10.43, 9.77, 1.96], "Si98": [6.25, 6.44, 3.34], "Si100": [1.6, 9.39, 0.12], "Si101": [3.24, 6.11, 3.74], "Si102": [7.67, 7.26, 10.43], "Si106": [7.76, 7.13, 5.92], "Si107": [6.11, 5.76, 8.29], "Mg108": [7.21, 9.44, 4.17]}}, {"charge": "−1", "unpaired_electrons": 1, "carriers": "on or beside the defect", "lowest_of_the_charges_tried_at_fermi_levels": "above 2.99 eV and below 3.82 eV", "formation_energy_in_r2scan_ev": 8.11, "correction_included_in_hse06_ev": 0.43, "bonds_of_the_added_Mg": "O at 1.83, O at 1.87, O at 1.94, O at 2.03 Å", "atoms_with_most_spin": [{"atom": "O5", "spin": 0.6, "from_the_added_atom_angstrom": 2.0, "bonds": "Si at 1.63, Mg at 2.03 Å"}, {"atom": "O51", "spin": 0.34, "from_the_added_atom_angstrom": 1.9, "bonds": "Si at 1.60, Mg at 1.94 Å"}], "other_minima": [{"uncorrected_energy_over_this_in_hse06_ev": 0.55, "unpaired_electrons": 1}], "unpaired_electrons_tried_in_either_method": [1], "starts": {"HSE06": 3, "r²SCAN": 10}, "largest_force_ev_per_angstrom": 0.027, "relaxed_positions_of_atoms_that_moved_over_0.15_angstrom": {"O1": [6.45, 6.51, 9.79], "O3": [4.02, 3.18, 5.42], "O5": [5.75, 7.85, 3.06], "O6": [7.19, 6.18, 4.65], "O7": [0.36, 7.11, 5.47], "O13": [9.4, 9.73, 0.71], "O17": [9.61, 2.13, 11.4], "O18": [7.48, 3.17, 10.38], "O21": [4.61, 0.75, 5.04], "O22": [0.59, 9.87, 1.26], "O23": [10.15, 10.11, 9.52], "O24": [11.15, 5.87, 7.69], "O25": [3.7, 11.66, 2.89], "O27": [7.65, 8.63, 5.56], "O29": [8.02, 3.75, 0.85], "O36": [7.37, 8.35, 11.63], "O39": [7.3, 1.17, 11.99], "O40": [8.47, 2.27, 8.04], "O42": [6.11, 10.83, 3.78], "O45": [9.23, 6.53, 6.08], "O46": [10.92, 11.75, 11.34], "O48": [6.64, 4.3, 8.25], "O49": [2.45, 4.44, 7.05], "O51": [7.66, 8.61, 2.21], "O52": [5.41, 0.8, 1.7], "O55": [12.06, 1.86, 11.03], "O57": [11.43, 3.37, 8.79], "O58": [3.83, 10.4, 5.15], "O65": [4.74, 5.69, 4.07], "O67": [9.15, 4.62, 8.9], "O68": [4.52, 5.77, 8.12], "O70": [7.13, 10.82, 0.74], "O71": [6.81, 6.69, 7.19], "Si75": [3.84, 0.89, 2.07], "Si83": [7.92, 3.56, 8.89], "Si86": [10.61, 7.04, 6.68], "Si89": [4.7, 11.35, 4.17], "Si90": [10.5, 4.44, 8.02], "Si92": [7.8, 9.36, 0.81], "Si98": [6.12, 6.31, 3.47], "Si106": [7.71, 7.1, 5.89], "Si107": [6.11, 5.84, 8.32], "Mg108": [6.97, 9.23, 3.92]}}, {"charge": "−2", "unpaired_electrons": 0, "lowest_of_the_charges_tried_at_fermi_levels": "above 3.82 eV", "formation_energy_in_r2scan_ev": 11.16, "correction_included_in_hse06_ev": 1.69, "bonds_of_the_added_Mg": "O at 1.86, O at 1.88, O at 1.92, O at 1.92 Å", "unpaired_electrons_tried_in_either_method": [0], "starts": {"HSE06": 2, "r²SCAN": 8}, "largest_force_ev_per_angstrom": 0.014, "relaxed_positions_of_atoms_that_moved_over_0.15_angstrom": {"O3": [4.01, 3.15, 5.4], "O5": [5.64, 7.76, 3.33], "O13": [9.67, 9.8, 0.47], "O21": [4.62, 0.74, 5.14], "O25": [3.77, 11.53, 3.03], "O27": [7.79, 8.58, 5.32], "O36": [7.51, 8.56, 11.49], "O42": [6.21, 10.83, 4.03], "O45": [9.22, 6.54, 6.15], "O51": [7.74, 9.26, 2.02], "O54": [6.27, 2.46, 3.97], "O70": [7.57, 11.2, 0.14], "O71": [6.77, 6.9, 7.17], "Si89": [4.78, 11.3, 4.34], "Si92": [8.02, 9.68, 0.57], "Si98": [6.03, 6.28, 3.6], "Mg108": [6.92, 9.14, 3.71]}}], "notes_on_the_results": {"warnings": ["HSE06 often shares a hole between two O in silica, as at five of our six sites of Al there, where spin resonance finds it on one."]}}